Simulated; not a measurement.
{"formula": "Ca4PuZr3N8", "space_group": "R-3m", "property": "magnetic ground state among collinear orders", "method": {"name": "r²SCAN", "program": "dft", "known_error": "On compounds of Ce, Yb and the actinides in our tests, it told rightly whether a magnet has a net moment or is an antiferromagnet in 29 of 41, and gave moments to 30 of 43 that have no magnetic order."}, "notes": ["The moments are spins alone, and a site's is that within a sphere whose radius is about 0.4 of its atom's shortest bond.", "A label such as N2 counts that element's sites, in the structure's order.", "The values with spin–orbit coupling rest on a further run, with no atom moved and the spins started along c. All the others leave it out. A small change in an actinide's spin doesn't show that the coupling matters little.", "A partly filled 5f shell has several states in r²SCAN, and a calculation can end in one that is up to 0.1 eV per atom above the lowest, with another gap and another ranking of the magnetic orders. In our tests, r²SCAN's volumes for metals with moments on plutonium ran from 6% too small to 10% too large.", "The moments on plutonium are the spins alone, without the orbital moment, which opposes the spin and is usually as large or larger. The real moments on plutonium, and their order, may be quite different, and in many such metals they vanish.", "r²SCAN can give a metal moments that are too large, or that the real one lacks, and can choose the wrong order."], "caution": "Some of these results are doubtful; see the notes after them.", "values": {"magnetic_order": "ferromagnetic", "kind_of_order_is_decided_in_this_method": false, "net_moment_μB_per_formula_unit": 4.0, "magnetisation_T": 0.21, "site_moments_μB": {"Pu": 3.56, "N2": -0.04}, "with_spin_orbit": {"sizes_of_spin_moments_μB": {"Pu": 3.36}, "net_spin_moment_μB_per_formula_unit": 3.83}, "without_it_on_the_same_k_points": {"sizes_of_spin_moments_μB": {"Pu": 3.55}, "net_spin_moment_μB_per_formula_unit": 4.0}, "list_of_orders_from_another_structure_or_filling": [{"order": "spins opposed in 2/3 of the Pu–Pu pairs at 6.72 Å and 1/3 at 6.82 Å", "energy_meV_per_magnetic_atom": -61}, {"order": "spins opposed in 2/3 of the Pu–Pu pairs at 6.72 Å and 2/3 at 6.82 Å", "energy_meV_per_magnetic_atom": -60}, {"order": "spins opposed in none of the Pu–Pu pairs at 6.72 Å and all at 6.82 Å", "energy_meV_per_magnetic_atom": -0.8}, {"order": "parallel spins", "energy_meV_per_magnetic_atom": 0}]}, "structure": {"cell": {"a": 6.716, "c": 16.837}, "sites": [["Ca", "3a", 0, 0, 0], ["Ca", "9e", 0.5, 0, 0], ["Pu", "3b", 0, 0, 0.5], ["Zr", "9d", 0.5, 0, 0.5], ["N", "6c", 0, 0, 0.2392], ["N", "18h", 0.1627, 0.8373, 0.095]], "relaxed_in": "r²SCAN", "starting_structure": "a calculated one from the Alexandria database"}, "ground_state": {"method": "r²SCAN", "program": "dft", "energy_above_hull_meV_per_atom": 8}, "notes_on_the_results": {"notes": ["By their coarse meshes of k-points, the list's energies can be several meV off.", "The magnetic order is undecided, since an order that lay near or below parallel spins in rougher runs has no final run on this structure. The values are for the lowest that has one.", "This is the lowest state found from four collinear starts. The list's distances and energies, per Pu, are from rougher runs with fewer k-points, on the structure to which parallel spins first relaxed. With the two compared states relaxed and with the full k-points, the best other state lies 4.7 meV per Pu higher.", "Parallel spins gain 65 meV per Pu by a distortion that changes the crystal's symmetry, to which an opposed order led. Much of that gain may come from another filling of the f orbitals, and not from the atoms' moves.", "A distortion to a lower symmetry shifts atoms by up to 0.01 Å, which is averaged out in the structure that is given.", "Another order, which lay 0.8 meV per Pu below parallel spins in the rougher runs, has no final run on this state's structure. So their lead may be smaller.", "The list is from before parallel spins gained 65 meV per Pu, so its differences hold much of that gain, and aren't couplings of the spins.", "It is a half-metal, with its gap in the minority spin. DFT can miss strong correlation in the 5f bands of plutonium, so the real states at the Fermi level may be quite different.", "The ground state's bands, in r²SCAN, touch or overlap only slightly, and that functional can close a real gap."]}}